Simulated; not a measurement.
{"formula": "TaNbNi", "space_group": "Fmmm", "property": "relaxed structure and formation energy", "method": {"name": "r²SCAN", "program": "dft", "known_error": "On alloys and other crystals with few anions or none in our tests, it missed measured formation enthalpies by 0.05 eV per atom and volumes by 1.5% on average. Its competing phases and elements may have used any of our builds. Put on one zero, their energies agreed within 0.13 meV per atom in nine of ten, but about one magnetic run in fifty ended in another state."}, "notes": ["A learned potential took the relaxation's first steps, and DFT finished it. No distortion of lower symmetry was looked for, except any that an order of spins or orbitals brings, so the crystal may be unstable against one.", "The values with spin–orbit coupling rest on a further run, with no atom moved. All the others leave it out.", "The hull is built from a list of measured and predicted phases of these elements, in the same method. Most of those were relaxed by a learned potential and then loosely by DFT, which in a few left the potential's cell as it was.", "In our tests the cohesive energies of 22 transition metals missed by 0.4 eV per atom on average, and a compound carries its elements' errors in proportion.", "The states at the Fermi level are averaged over about 0.1 eV.", "The formation energy is relative to bcc Ta, bcc Nb and ferromagnetic fcc Ni."], "structure": {"cell": {"a": 4.851, "b": 8.676, "c": 8.851}, "sites": [["Ta", "8i", 0, 0, 0.1593], ["Nb", "8h", 0, 0.3421, 0], ["Ni", "8f", 0.25, 0.25, 0.25]], "relaxed_in": "r²SCAN", "before_relaxation": {"source": "a calculated one from the Alexandria database", "space_group": "Fmmm", "cell": {"a": 4.861, "b": 8.758, "c": 8.931}, "sites": [["Ta", "8i", 0, 0, 0.1588], ["Nb", "8h", 0, 0.3429, 0], ["Ni", "8f", 0.25, 0.25, 0.25]]}}, "values": {"formation_energy_eV_per_atom": -0.211, "energy_above_hull_meV_per_atom": 0, "cohesive_energy_eV_per_atom": 6.56, "band_gap_eV": 0.0, "states_at_fermi_level_per_eV_per_atom": 1.03, "unenhanced_sommerfeld_coefficient_mJ_per_K2_per_mol_of_atoms": 2.42, "density_g_per_cm3": 11.86, "volume_Å3_per_atom": 15.52, "magnetic_order": "none", "formation_energy_with_spin_orbit_eV_per_atom": -0.215, "band_gap_with_spin_orbit_eV": 0.0, "states_at_fermi_level_with_spin_orbit_per_eV_per_atom": 1.04, "dimensions_of_bonding": 3, "is_polar": false, "nearest_neighbours_Å": {"Ni–Ni": 2.43, "Ta–Ni": 2.61, "Nb–Ni": 2.65}, "neighbours": {"Ta": "4 Ni at 2.61 Å, 3 Ta (1 at 2.82 and 2 at 2.91 Å) and 8 Nb (4 at 3.12, 2 at 3.29 and 2 at 3.31 Å)", "Nb": "4 Ni at 2.65 Å, 3 Nb (1 at 2.74 and 2 at 2.91 Å) and 8 Ta (4 at 3.12, 2 at 3.29 and 2 at 3.31 Å)", "Ni": "2 Ni at 2.43 Å, 4 Ta at 2.61 Å and 4 Nb at 2.65 Å"}, "lowest_mixture_of_other_formulas": [{"formula": "Nb2Ni", "space_group": "I4/mcm", "share_of_atoms": 0.5, "formation_energy_eV_per_atom": -0.169, "structure_is_by_analogy": true}, {"formula": "Ta2Ni", "space_group": "I4/mcm", "share_of_atoms": 0.5, "formation_energy_eV_per_atom": -0.253, "structure_is_from": "the Materials Project"}], "energy_above_that_mixture_meV_per_atom": 0}, "notes_on_the_results": {"notes": ["Learned potentials relaxed some other structures of this formula and put them higher, and DFT didn't calculate them. The nearest is in space group Amm2, and is estimated to lie about 180 meV per atom higher.", "The relaxed crystal is itself among the listed phases, one from Alexandria.", "No lower state came from starting with parallel or opposed spins."]}, "run_times": {"relaxation_and_ground_state": ["The learned potential PET-OMat, first guess at the structure, which DFT may not use (6 atoms): 10 s on 4 vCPUs (Intel Xeon).", "r²SCAN single point, 14 runs: from 8 s (6 atoms, 320 k-points, light settings) to 38 s (12 atoms, 160 k-points, spin-polarised, light settings) on 4 vCPUs, summing to 4.3 min.", "r²SCAN single point, 2 runs (spin-polarised, light settings): 9 s (6 atoms, 320 k-points) and 9 s (12 atoms, 160 k-points) on 16 vCPUs (AMD EPYC).", "r²SCAN relaxation, 2 runs (6 atoms): 7 s (8×8×8 k-mesh, 6 steps) and 11 s (10×10×10 k-mesh, 4 steps) on 16 vCPUs (AMD EPYC).", "r²SCAN single point with band energies (6 atoms, 8×8×8 k-mesh, bands at 428 k-points): 6 s on 16 vCPUs (AMD EPYC).", "r²SCAN single point with density of states (6 atoms, 6×6×6 k-mesh, 12×12×12 k-mesh for the density of states): 11 s on 4 vCPUs (Intel Xeon).", "r²SCAN+SOC single point with density of states (6 atoms, 6×6×6 k-mesh, 12×12×12 k-mesh for the density of states): 15 s on 16 vCPUs (AMD EPYC).", "Together these used 34 vCPU-minutes."]}}